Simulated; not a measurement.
{"material": "HfW₂ on GaP(001)", "family": "metallic compounds on III–V and II–VI semiconductors", "design": {"semiconductor": "GaP", "face": "(001)", "contact": "HfW2"}, "name": "HfW₂ on GaP(001)", "semiconductor": "GaP", "semiconductor_face": "(001)", "contact": "HfW2", "contact_structure": "relaxed from COD 1538989", "contact_space_group": "Fd-3m", "spin": "none, so any magnetic order is left out", "terminating_element": null, "segregated_element": null, "method": "Periodic cells of alternating semiconductor and contact, each with two interfaces and its own orientation of the contact, which takes the strain. The learned potential PET-MAD chose each cell's endings and arrangement. Our DFT code then relaxed all but the semiconductor's middle in r²SCAN (PAW, 480 eV). A barrier joins r²SCAN's Fermi level to the bulk's HSE06 band edges through the electrostatic potential in that middle, with spin–orbit coupling in the valence edge. It and the interface energy are means of the cell's two interfaces. The interface energy is against the bulk semiconductor and the strained contact, whose strain energy is the learned potential's, at the chemical potentials given, which are in the middle of any range that is left free, and against the pure element for any added atoms. That with no reservoir has each cell at the potentials that favour it least, of those that the two crystals allow. A relaxation has settled once its forces are under 0.12 eV/Å and the next step promises under 0.03 eV, or once they are under 0.35 eV/Å and two steps have gained under 0.03 eV.", "check_against_measurements": {"summary": "This method failed its comparison with measurements on such contacts. Against 47 published barriers of cleanly laid contacts on III–V crystals, nearly all pure metals and two on an antimony-covered face, it was 0.30 eV off (root mean square), and 0.19 eV too low on average. The difference between two contacts on one crystal was 0.22 eV off, which is worse than the 0.17 eV of predicting none, though the difference between two semiconductors under one metal did beat that. These compounds, the ordered alloys and interface energies are unchecked. So these values are this method's, and aren't known to be a real contact's.", "properties": {}}, "notes": ["every interface is clean and at 0 K; the search lets the outer 3 to 4 Å of each crystal mix, which for a reactive metal can take up most or all of the contact, as that may be only 11 Å thick", "the search is short and can miss the lowest arrangement, and the barriers have no image lowering or band bending", "the k-mesh is shifted to leave out the zone's centre, so states at a band's very edge aren't sampled; a negative barrier means that the Fermi level lies in the band, and its size is rough", "VASP supplied the band edges' small steps from the k-mesh to the true extrema, and the spin–orbit shift"], "caution": "Some of these results are doubtful; see the notes after them.", "electron_barrier_eV": 1.01, "hole_barrier_eV": 1.23, "hse06_band_gap_eV": 2.23, "interface_energy_J_per_m2": 0.27, "interface_energy_with_no_reservoir_J_per_m2": 0.71, "values_are": "means over the cells", "cells_without_a_result": 0, "barrier_standard_error_eV": 0.1, "barrier_standard_error_is": "from the 0.14 eV by which such a contact's cells usually scatter", "chemical_potentials_against_the_elements_eV": {"Ga": -0.53, "P": -0.53, "Hf": -0.25, "W": -0.12}, "cells": [{"contact_face": "(100)", "contact_strains_percent": [1.6, 1.6], "area_angstrom2": 59.4, "formula": "Ga32Hf17P36W24", "electron_barrier_eV": 0.92, "hole_barrier_eV": 1.31, "interface_energy_J_per_m2": 0.29, "rough_electron_barriers_at_the_semiconductors_upper_and_lower_faces_from_the_field_in_its_middle_eV": [0.99, 0.85], "k_mesh": [4, 4, 1], "largest_force_eV_per_angstrom": 0.064, "relaxation_settled": true, "thickest_mixed_layer_angstrom": 0.8, "contact_atoms": 41, "contact_atoms_over_3.6_angstrom_from_the_semiconductors": 22, "structure_from_the_learned_potential": {"lattice_angstrom": [[7.707, 0.0, 0.0], [0.0, 7.707, 0.0], [-3.028, -1.241, 35.748]], "species": ["W", "W", "W", "W", "Hf", "Hf", "W", "W", "W", "W", "Hf", "Hf", "P", "P", "P", "P", "Hf", "Ga", "Ga", "Ga", "Ga", "P", "P", "P", "P", "Ga", "Ga", "Ga", "Ga", "P", "P", "P", "P", "Ga", "Ga", "Ga", "Ga", "P", "P", "P", "P", "Ga", "Ga", "Ga", "Ga", "P", "P", "P", "P", "Ga", "Ga", "Ga", "Ga", "P", "P", "P", "P", "Ga", "Ga", "Ga", "Ga", "P", "P", "P", "P", "Ga", "Ga", "Ga", "Ga", "P", "P", "P", "P", "Ga", "Ga", "Ga", "Ga", "Hf", "Hf", "P", "P", "P", "P", "Hf", "Hf", "W", "W", "W", "W", "Hf", "Hf", "W", "W", "W", "W", "Hf", "Hf", "W", "W", "W", "W", "Hf", "Hf", "W", "W", "W", "W", "Hf", "Hf"], "cartesian_positions_angstrom": [[2.915, 7.538, -14.279], [4.859, 5.6, -14.288], [6.77, 3.67, -14.273], [0.981, 1.731, -14.263], [3.824, 2.758, -13.415], [7.672, 6.615, -13.382], [2.869, 5.568, -12.494], [6.734, 1.696, -12.414], [0.969, 3.706, -12.365], [4.833, 7.555, -12.367], [2.02, 0.723, -11.548], [5.847, 4.637, -11.572], [4.66, 1.994, -10.985], [0.787, 5.818, -10.988], [3.95, 6.213, -10.37], [0.192, 2.33, -10.325], [2.795, 3.721, -10.296], [6.029, 5.781, -9.03], [5.931, 2.061, -8.873], [1.94, 5.995, -8.861], [2.036, 1.658, -8.791], [1.95, 3.832, -7.576], [5.798, 0.027, -7.638], [5.739, 3.931, -7.484], [1.867, 7.662, -7.296], [3.836, 3.856, -6.112], [3.926, -0.004, -6.122], [-0.028, 3.854, -6.154], [-0.128, 0.002, -6.075], [3.854, 5.781, -4.769], [3.854, 1.927, -4.769], [0.0, 5.781, -4.769], [0.0, 1.927, -4.769], [5.781, 1.927, -3.406], [5.781, 5.781, -3.406], [1.927, 1.927, -3.406], [1.927, 5.781, -3.406], [5.781, 3.854, -2.044], [5.781, 0.0, -2.044], [1.927, 3.854, -2.044], [1.927, 0.0, -2.044], [0.0, 0.0, -0.681], [0.0, 3.854, -0.681], [3.854, 0.0, -0.681], [3.854, 3.854, -0.681], [0.0, 1.927, 0.681], [0.0, 5.781, 0.681], [3.854, 1.927, 0.681], [3.854, 5.781, 0.681], [1.927, 5.781, 2.044], [1.927, 1.927, 2.044], [5.781, 5.781, 2.044], [5.781, 1.927, 2.044], [1.927, 0.0, 3.406], [1.927, 3.854, 3.406], [5.781, 0.0, 3.406], [5.781, 3.854, 3.406], [3.854, 3.854, 4.769], [3.854, 0.0, 4.769], [7.708, 3.854, 4.769], [7.708, 0.0, 4.769], [3.856, 5.788, 6.17], [3.864, 1.919, 6.117], [7.718, 5.772, 6.116], [7.709, 1.935, 6.17], [5.834, 5.804, 7.473], [1.98, 1.95, 7.473], [5.748, 1.92, 7.503], [1.894, 5.774, 7.503], [1.813, 0.025, 8.818], [5.666, 3.879, 8.819], [5.778, 7.685, 8.967], [1.923, 3.832, 8.968], [3.851, 4.693, 10.121], [7.705, 0.84, 10.122], [3.67, 7.34, 10.094], [7.522, 3.489, 10.098], [1.88, 2.574, 11.74], [5.734, 6.428, 11.74], [4.336, 1.267, 11.854], [0.486, 5.125, 11.855], [3.996, 4.514, 12.536], [0.141, 0.662, 12.537], [2.71, 7.201, 13.142], [6.566, 3.349, 13.142], [5.658, 0.515, 13.895], [1.805, 4.368, 13.896], [3.699, 2.459, 13.961], [7.552, 6.313, 13.962], [4.732, 5.388, 14.952], [0.879, 1.534, 14.953], [3.711, 0.5, 15.826], [7.565, 4.354, 15.826], [5.646, 2.431, 15.826], [1.792, 6.285, 15.827], [2.775, 3.417, 16.762], [6.629, 7.271, 16.762], [3.726, 6.301, 17.704], [7.581, 2.444, 17.704], [5.653, 4.373, 17.711], [1.8, 0.519, 17.715], [4.691, 1.48, 18.651], [0.839, 5.336, 18.648], [5.655, 6.297, 19.59], [1.805, 2.443, 19.591], [3.732, 4.374, 19.592], [7.58, 0.518, 19.597], [6.601, 3.412, 20.525], [2.759, 7.266, 20.552]]}, "structure_relaxed_in_r2scan": {"lattice_angstrom": [[7.707, 0.0, 0.0], [0.0, 7.707, 0.0], [-2.968, -1.321, 35.735]], "species": ["W", "W", "W", "W", "Hf", "Hf", "W", "W", "W", "W", "Hf", "Hf", "P", "P", "P", "P", "Hf", "Ga", "Ga", "Ga", "Ga", "P", "P", "P", "P", "Ga", "Ga", "Ga", "Ga", "P", "P", "P", "P", "Ga", "Ga", "Ga", "Ga", "P", "P", "P", "P", "Ga", "Ga", "Ga", "Ga", "P", "P", "P", "P", "Ga", "Ga", "Ga", "Ga", "P", "P", "P", "P", "Ga", "Ga", "Ga", "Ga", "P", "P", "P", "P", "Ga", "Ga", "Ga", "Ga", "P", "P", "P", "P", "Ga", "Ga", "Ga", "Ga", "Hf", "Hf", "P", "P", "P", "P", "Hf", "Hf", "W", "W", "W", "W", "Hf", "Hf", "W", "W", "W", "W", "Hf", "Hf", "W", "W", "W", "W", "Hf", "Hf", "W", "W", "W", "W", "Hf", "Hf"], "cartesian_positions_angstrom": [[2.88, 7.592, -14.297], [4.81, 5.673, -14.299], [6.734, 3.718, -14.313], [0.944, 1.811, -14.291], [3.79, 2.826, -13.459], [7.65, 6.67, -13.446], [2.816, 5.619, -12.514], [6.701, 1.763, -12.45], [0.931, 3.765, -12.382], [4.8, 7.608, -12.395], [1.974, 0.817, -11.569], [5.78, 4.71, -11.6], [4.657, 2.082, -11.019], [0.707, 5.933, -10.971], [3.928, 6.304, -10.406], [0.18, 2.422, -10.363], [2.772, 3.763, -10.337], [5.991, 5.736, -9.022], [5.951, 2.048, -8.931], [1.96, 5.98, -8.886], [2.057, 1.649, -8.823], [1.968, 3.796, -7.58], [5.816, 0.007, -7.649], [5.761, 3.899, -7.473], [1.888, 7.654, -7.313], [3.848, 3.854, -6.131], [3.941, -0.006, -6.143], [0.004, 3.848, -6.172], [-0.105, 0.0, -6.097], [3.854, 5.781, -4.769], [3.854, 1.927, -4.769], [0.0, 5.781, -4.769], [0.0, 1.927, -4.769], [5.781, 1.927, -3.406], [5.781, 5.781, -3.406], [1.927, 1.927, -3.406], [1.927, 5.781, -3.406], [5.781, 3.854, -2.044], [5.781, 0.0, -2.044], [1.927, 3.854, -2.044], [1.927, 0.0, -2.044], [0.0, 0.0, -0.681], [0.0, 3.854, -0.681], [3.854, 0.0, -0.681], [3.854, 3.854, -0.681], [0.0, 1.927, 0.681], [0.0, 5.781, 0.681], [3.854, 1.927, 0.681], [3.854, 5.781, 0.681], [1.927, 5.781, 2.044], [1.927, 1.927, 2.044], [5.781, 5.781, 2.044], [5.781, 1.927, 2.044], [1.927, 0.0, 3.406], [1.927, 3.854, 3.406], [5.781, 0.0, 3.406], [5.781, 3.854, 3.406], [3.854, 3.854, 4.769], [3.854, 0.0, 4.769], [7.708, 3.854, 4.769], [7.708, 0.0, 4.769], [3.836, 5.786, 6.167], [3.846, 1.922, 6.108], [7.7, 5.776, 6.109], [7.688, 1.932, 6.166], [5.817, 5.811, 7.494], [1.962, 1.954, 7.491], [5.718, 1.912, 7.522], [1.864, 5.765, 7.523], [1.808, 0.024, 8.818], [5.66, 3.879, 8.817], [5.716, 7.687, 8.961], [1.86, 3.829, 8.957], [3.816, 4.617, 10.126], [7.674, 0.764, 10.129], [3.614, 7.275, 10.184], [7.467, 3.423, 10.18], [1.859, 2.562, 11.784], [5.712, 6.407, 11.791], [4.448, 1.359, 11.871], [0.59, 5.209, 11.866], [4.04, 4.496, 12.546], [0.186, 0.643, 12.545], [2.758, 7.225, 13.121], [6.611, 3.376, 13.121], [5.693, 0.526, 13.909], [1.84, 4.381, 13.907], [3.727, 2.463, 13.988], [7.578, 6.316, 13.984], [4.774, 5.401, 14.967], [0.919, 1.546, 14.966], [3.753, 0.505, 15.83], [7.61, 4.362, 15.831], [5.677, 2.431, 15.834], [1.821, 6.284, 15.838], [2.809, 3.418, 16.756], [6.662, 7.274, 16.758], [3.768, 6.294, 17.691], [7.621, 2.445, 17.688], [5.685, 4.37, 17.693], [1.832, 0.518, 17.697], [4.728, 1.468, 18.627], [0.87, 5.33, 18.631], [5.684, 6.284, 19.568], [1.832, 2.43, 19.568], [3.762, 4.362, 19.571], [7.61, 0.511, 19.574], [6.629, 3.398, 20.482], [2.779, 7.257, 20.508]]}}, {"contact_face": "(111)", "contact_strains_percent": [1.6, -2.2], "area_angstrom2": 74.3, "formula": "Ga45Hf26P49W38", "electron_barrier_eV": 1.09, "hole_barrier_eV": 1.14, "interface_energy_J_per_m2": 0.26, "k_mesh": [6, 2, 1], "largest_force_eV_per_angstrom": 0.088, "relaxation_settled": true, "thickest_mixed_layer_angstrom": 2.5, "contact_atoms": 64, "contact_atoms_over_3.6_angstrom_from_the_semiconductors": 42, "structure_from_the_learned_potential": {"lattice_angstrom": [[3.854, 3.854, 0.0], [-11.561, 7.707, 0.0], [4.694, -4.293, 41.209]], "species": ["W", "W", "W", "W", "W", "W", "W", "W", "W", "Hf", "Hf", "Hf", "Ga", "W", "W", "Hf", "Hf", "Hf", "P", "P", "P", "P", "P", "Hf", "Ga", "Ga", "Ga", "Ga", "P", "P", "P", "P", "P", "Ga", "Ga", "Ga", "Ga", "Ga", "P", "P", "P", "P", "P", "Ga", "Ga", "Ga", "Ga", "Ga", "P", "P", "P", "P", "P", "Ga", "Ga", "Ga", "Ga", "Ga", "P", "P", "P", "P", "P", "Ga", "Ga", "Ga", "Ga", "Ga", "P", "P", "P", "P", "P", "Ga", "Ga", "Ga", "Ga", "Ga", "P", "P", "P", "P", "P", "Ga", "Ga", "Ga", "Ga", "Ga", "P", "P", "P", "P", "P", "Ga", "Ga", "Ga", "Ga", "Ga", "P", "P", "P", "P", "P", "Ga", "Ga", "Ga", "Ga", "Hf", "Ga", "P", "P", "P", "P", "Hf", "Hf", "Hf", "W", "W", "W", "Hf", "Hf", "Hf", "W", "W", "W", "W", "W", "W", "W", "W", "W", "Hf", "Hf", "Hf", "W", "W", "W", "Hf", "Hf", "Hf", "W", "W", "W", "W", "W", "W", "W", "W", "W", "Hf", "Hf", "Hf", "W", "W", "W", "Hf", "Hf", "Hf"], "cartesian_positions_angstrom": [[-4.319, 6.232, -16.984], [-6.241, 4.303, -16.95], [-6.895, 6.859, -16.916], [0.864, 5.012, -16.899], [-7.565, 9.392, -16.886], [-1.049, 3.088, -16.894], [-0.474, 0.435, -16.878], [-9.483, 7.466, -16.87], [-1.709, 5.659, -16.89], [-4.92, 8.808, -15.361], [-3.551, 3.779, -15.298], [1.412, 2.289, -15.241], [-3.085, 6.629, -14.743], [-1.486, 1.691, -14.661], [-8.039, 7.789, -14.595], [-5.864, 5.758, -14.358], [-7.259, 10.767, -14.326], [-0.519, 4.768, -14.3], [-1.364, 7.31, -13.157], [-6.098, 8.138, -13.106], [1.864, 3.806, -13.075], [-2.016, 3.33, -12.9], [-9.698, 8.412, -12.885], [-3.766, 7.774, -12.233], [-7.845, 7.828, -11.519], [-0.063, 0.036, -11.516], [-0.008, 3.806, -11.512], [-3.729, 3.722, -11.349], [-7.718, 5.775, -10.391], [-3.817, 5.851, -10.386], [-7.697, 9.693, -10.141], [-0.032, 1.921, -10.143], [-0.008, 5.67, -10.062], [-5.766, 5.807, -8.988], [-5.715, 9.638, -8.87], [-2.0, 5.783, -8.835], [-9.632, 9.635, -8.799], [-1.936, 1.906, -8.744], [-5.795, 3.898, -7.547], [-5.76, 7.692, -7.544], [-9.607, 7.69, -7.486], [-1.961, 3.868, -7.461], [1.933, 3.831, -7.432], [-7.682, 11.554, -6.109], [-3.849, 7.712, -6.143], [-7.676, 7.708, -6.133], [-0.019, 3.859, -6.108], [-3.889, 3.856, -6.123], [0.0, 1.927, -4.769], [-7.708, 5.781, -4.769], [-7.708, 9.634, -4.769], [0.0, 5.781, -4.769], [-3.854, 5.781, -4.769], [-5.781, 9.634, -3.406], [-1.927, 5.781, -3.406], [-5.781, 5.781, -3.406], [1.927, 1.927, -3.406], [-1.927, 1.927, -3.406], [-9.634, 7.708, -2.044], [-1.927, 7.708, -2.044], [-5.781, 7.708, -2.044], [1.927, 3.854, -2.044], [-1.927, 3.854, -2.044], [-3.854, 7.708, -0.681], [0.0, 3.854, -0.681], [-3.854, 3.854, -0.681], [-7.708, 7.708, -0.681], [3.854, 3.854, -0.681], [-7.708, 5.781, 0.681], [0.0, 5.781, 0.681], [-3.854, 5.781, 0.681], [-7.708, 9.634, 0.681], [0.0, 1.927, 0.681], [-1.927, 5.781, 2.044], [-9.634, 9.634, 2.044], [-1.927, 1.927, 2.044], [-5.781, 5.781, 2.044], [-5.781, 9.634, 2.044], [-1.927, 7.708, 3.406], [1.927, 3.854, 3.406], [-1.927, 3.854, 3.406], [-5.781, 7.708, 3.406], [-9.634, 7.708, 3.406], [0.0, 3.854, 4.769], [-7.708, 7.708, 4.769], [3.854, 3.854, 4.769], [-3.854, 3.854, 4.769], [-3.854, 7.708, 4.769], [-0.076, 5.791, 6.163], [-7.693, 9.634, 6.101], [0.017, 1.938, 6.072], [-3.886, 5.77, 6.196], [-7.632, 5.762, 6.16], [-1.915, 1.959, 7.358], [1.928, 1.964, 7.408], [-5.743, 9.575, 7.41], [-2.003, 5.846, 7.62], [-5.757, 5.742, 7.672], [-9.683, 7.714, 8.654], [-1.979, 3.793, 8.778], [1.965, 3.924, 8.804], [-5.714, 7.754, 8.898], [-2.087, 7.661, 9.201], [-7.768, 7.856, 9.91], [-0.02, 4.162, 10.074], [-11.486, 7.707, 10.115], [-4.052, 7.649, 10.706], [-2.148, 2.41, 10.922], [-1.041, 6.906, 11.236], [-7.966, 9.58, 11.48], [-2.814, 5.212, 11.632], [0.228, 1.88, 11.683], [-7.778, 6.41, 11.729], [-5.313, 5.766, 12.791], [-0.28, 4.414, 12.836], [-10.288, 7.168, 12.886], [2.002, 2.413, 13.235], [-3.264, 3.528, 13.274], [-4.46, 8.583, 13.286], [-7.389, 7.992, 13.87], [-2.372, 6.61, 13.923], [-1.135, 1.455, 13.93], [-6.845, 5.322, 15.473], [-4.295, 4.661, 15.482], [-8.088, 10.511, 15.471], [-5.522, 9.862, 15.482], [-10.011, 8.578, 15.485], [0.844, 3.391, 15.49], [-1.74, 4.014, 15.502], [0.176, 5.938, 15.5], [-4.93, 7.235, 15.495], [-1.082, 1.474, 17.15], [-7.477, 7.923, 17.14], [-2.376, 6.61, 17.156], [-10.482, 7.059, 17.685], [-5.368, 5.766, 17.692], [-0.233, 4.465, 17.697], [1.925, 2.344, 18.239], [-4.503, 8.771, 18.251], [-3.24, 3.621, 18.254], [-9.001, 7.495, 19.896], [-3.881, 6.199, 19.905], [1.257, 4.917, 19.888], [-7.074, 9.421, 19.894], [-5.809, 4.274, 19.906], [-0.668, 2.994, 19.886], [-0.01, 0.422, 19.88], [-6.438, 6.846, 19.902], [-1.32, 5.562, 19.903], [1.912, 2.364, 21.535], [-4.52, 8.783, 21.562], [-3.258, 3.639, 21.556], [-7.502, 7.93, 22.095], [-2.409, 6.634, 22.12], [-1.113, 1.518, 22.052], [-10.505, 7.091, 22.636], [-5.396, 5.774, 22.674], [-0.269, 4.504, 22.629]]}, "structure_relaxed_in_r2scan": {"lattice_angstrom": [[3.854, 3.854, 0.0], [-11.561, 7.707, 0.0], [4.724, -4.326, 41.203]], "species": ["W", "W", "W", "W", "W", "W", "W", "W", "W", "Hf", "Hf", "Hf", "Ga", "W", "W", "Hf", "Hf", "Hf", "P", "P", "P", "P", "P", "Hf", "Ga", "Ga", "Ga", "Ga", "P", "P", "P", "P", "P", "Ga", "Ga", "Ga", "Ga", "Ga", "P", "P", "P", "P", "P", "Ga", "Ga", "Ga", "Ga", "Ga", "P", "P", "P", "P", "P", "Ga", "Ga", "Ga", "Ga", "Ga", "P", "P", "P", "P", "P", "Ga", "Ga", "Ga", "Ga", "Ga", "P", "P", "P", "P", "P", "Ga", "Ga", "Ga", "Ga", "Ga", "P", "P", "P", "P", "P", "Ga", "Ga", "Ga", "Ga", "Ga", "P", "P", "P", "P", "P", "Ga", "Ga", "Ga", "Ga", "Ga", "P", "P", "P", "P", "P", "Ga", "Ga", "Ga", "Ga", "Hf", "Ga", "P", "P", "P", "P", "Hf", "Hf", "Hf", "W", "W", "W", "Hf", "Hf", "Hf", "W", "W", "W", "W", "W", "W", "W", "W", "W", "Hf", "Hf", "Hf", "W", "W", "W", "Hf", "Hf", "Hf", "W", "W", "W", "W", "W", "W", "W", "W", "W", "Hf", "Hf", "Hf", "W", "W", "W", "Hf", "Hf", "Hf"], "cartesian_positions_angstrom": [[-4.343, 6.26, -16.993], [-6.266, 4.323, -16.957], [-6.916, 6.896, -16.933], [0.841, 5.023, -16.921], [-7.572, 9.431, -16.921], [-1.079, 3.093, -16.905], [-0.496, 0.479, -16.918], [-9.494, 7.51, -16.894], [-1.739, 5.663, -16.905], [-4.961, 8.831, -15.405], [-3.579, 3.787, -15.319], [1.405, 2.336, -15.287], [-3.079, 6.628, -14.745], [-1.482, 1.718, -14.656], [-8.014, 7.845, -14.626], [-5.88, 5.784, -14.396], [-7.237, 10.854, -14.371], [-0.541, 4.783, -14.342], [-1.379, 7.374, -13.15], [-6.063, 8.143, -13.103], [1.864, 3.807, -13.097], [-1.999, 3.344, -12.907], [-9.664, 8.456, -12.912], [-3.767, 7.729, -12.211], [-7.831, 7.812, -11.54], [-0.042, -0.001, -11.561], [0.002, 3.819, -11.534], [-3.722, 3.714, -11.36], [-7.724, 5.765, -10.379], [-3.813, 5.825, -10.357], [-7.7, 9.682, -10.139], [-0.026, 1.902, -10.184], [-0.004, 5.666, -10.064], [-5.773, 5.798, -8.985], [-5.724, 9.632, -8.872], [-1.987, 5.777, -8.829], [-9.644, 9.626, -8.82], [-1.919, 1.899, -8.768], [-5.792, 3.892, -7.536], [-5.764, 7.689, -7.539], [-9.613, 7.69, -7.486], [-1.953, 3.856, -7.462], [1.933, 3.827, -7.441], [-7.687, 11.55, -6.118], [-3.852, 7.71, -6.149], [-7.681, 7.708, -6.141], [-0.013, 3.858, -6.116], [-3.885, 3.854, -6.13], [0.0, 1.927, -4.769], [-7.708, 5.781, -4.769], [-7.708, 9.634, -4.769], [0.0, 5.781, -4.769], [-3.854, 5.781, -4.769], [-5.781, 9.634, -3.406], [-1.927, 5.781, -3.406], [-5.781, 5.781, -3.406], [1.927, 1.927, -3.406], [-1.927, 1.927, -3.406], [-9.634, 7.708, -2.044], [-1.927, 7.708, -2.044], [-5.781, 7.708, -2.044], [1.927, 3.854, -2.044], [-1.927, 3.854, -2.044], [-3.854, 7.708, -0.681], [0.0, 3.854, -0.681], [-3.854, 3.854, -0.681], [-7.708, 7.708, -0.681], [3.854, 3.854, -0.681], [-7.708, 5.781, 0.681], [0.0, 5.781, 0.681], [-3.854, 5.781, 0.681], [-7.708, 9.634, 0.681], [0.0, 1.927, 0.681], [-1.927, 5.781, 2.044], [-9.634, 9.634, 2.044], [-1.927, 1.927, 2.044], [-5.781, 5.781, 2.044], [-5.781, 9.634, 2.044], [-1.927, 7.708, 3.406], [1.927, 3.854, 3.406], [-1.927, 3.854, 3.406], [-5.781, 7.708, 3.406], [-9.634, 7.708, 3.406], [0.0, 3.854, 4.769], [-7.708, 7.708, 4.769], [3.854, 3.854, 4.769], [-3.854, 3.854, 4.769], [-3.854, 7.708, 4.769], [-0.064, 5.79, 6.169], [-7.693, 9.635, 6.086], [0.007, 1.938, 6.078], [-3.87, 5.767, 6.2], [-7.624, 5.765, 6.143], [-1.917, 1.971, 7.403], [1.932, 1.959, 7.398], [-5.739, 9.591, 7.382], [-1.984, 5.855, 7.649], [-5.762, 5.713, 7.671], [-9.687, 7.71, 8.646], [-1.942, 3.806, 8.826], [2.006, 3.891, 8.801], [-5.756, 7.761, 8.84], [-2.137, 7.676, 9.231], [-7.779, 7.864, 9.897], [0.09, 4.02, 10.124], [-11.463, 7.681, 10.151], [-4.181, 7.618, 10.673], [-2.157, 2.371, 10.931], [-1.083, 6.925, 11.274], [-7.961, 9.553, 11.494], [-2.853, 5.264, 11.618], [0.21, 1.872, 11.669], [-7.757, 6.404, 11.703], [-5.306, 5.793, 12.812], [-0.279, 4.461, 12.853], [-10.361, 7.198, 12.922], [1.989, 2.453, 13.209], [-3.276, 3.566, 13.254], [-4.471, 8.622, 13.271], [-7.434, 7.98, 13.887], [-2.357, 6.624, 13.962], [-1.134, 1.483, 13.942], [-6.856, 5.332, 15.48], [-4.291, 4.687, 15.497], [-8.12, 10.514, 15.472], [-5.542, 9.852, 15.476], [-10.033, 8.582, 15.495], [0.842, 3.401, 15.485], [-1.74, 4.041, 15.507], [0.183, 5.967, 15.496], [-4.935, 7.256, 15.482], [-1.084, 1.485, 17.141], [-7.494, 7.916, 17.133], [-2.372, 6.626, 17.157], [-10.488, 7.063, 17.683], [-5.373, 5.781, 17.693], [-0.228, 4.475, 17.698], [1.918, 2.345, 18.228], [-4.508, 8.775, 18.23], [-3.235, 3.632, 18.237], [-9.003, 7.494, 19.883], [-3.88, 6.204, 19.889], [1.26, 4.922, 19.876], [-7.079, 9.421, 19.879], [-5.804, 4.279, 19.897], [-0.666, 2.996, 19.877], [-0.015, 0.423, 19.872], [-6.441, 6.85, 19.886], [-1.314, 5.566, 19.888], [1.913, 2.363, 21.528], [-4.522, 8.782, 21.544], [-3.25, 3.643, 21.539], [-7.505, 7.928, 22.076], [-2.4, 6.639, 22.086], [-1.1, 1.508, 22.043], [-10.507, 7.079, 22.629], [-5.386, 5.784, 22.653], [-0.257, 4.5, 22.616]]}}], "notes_on_the_results": {"notes": ["in cells 1 and 2 the two interfaces together are rich in the semiconductor's anions, as the search could choose among a face's endings and add atoms; a real contact with fewer to draw on could have another barrier", "in 1 of its 2 cells the two crystals have mixed, so the interface isn't abrupt: the barrier there is that of the mixed layer found, and not of the contact's own crystal and face, and the interface energy includes the heat of that reaction, as far as this thin cell and short search let it go", "the search could add or remove atoms at the chemical potentials given, as if from a reservoir, and the interface energy includes what that gained; had the two crystals been their only source, with pure elements left over, the same cells would give 0.71 J/m², or less if those elements reacted in turn"]}, "run_times": ["structure search with the learned potential PET-MAD, 2 runs (109 to 158 atoms): 682 to 781 s each on 16 vCPUs (AMD EPYC).", "r²SCAN relaxation in our DFT code, 2 runs (109 to 158 atoms): 158 to 522 s each on 16 vCPUs (AMD EPYC, Intel Xeon).", "r²SCAN single point in our DFT code (109 atoms): 537 s on 16 vCPUs (AMD EPYC).", "r²SCAN single point in our DFT code (158 atoms): 374 s on 16 vCPUs (AMD EPYC)."]}